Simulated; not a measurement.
{"formula": "PdPt2Ge4", "space_group": "C2/m", "property": "orbital make-up of the electronic states", "method": {"name": "r²SCAN, with Löwdin's projections of the states", "program": "our DFT code", "known_error": "In our tests on 61 crystals, our DFT code and VASP agreed within 0.05 eV on a centre and 1 point on a share nine times in ten, but another choice of orbitals often changes a share by 10 to 60% of itself, and typically moves a centre by 0.1 eV, or by 0.3 for an early metal's d and 0.7 for a metal's p."}, "notes": ["Our DFT code projects the states on free atoms' orbitals, made orthogonal by Löwdin's method, and our own script averages over energy, so counts and shares are approximate.", "A shell's centre is the mean energy of the middle 80% of its filled states, over all its element's atoms, and its marks are the means around their 10% and 90% points. Its count includes its share of the bonds, so a formally empty shell has one too.", "Energies are from the Fermi level, and states are counted down to −12 eV, or −17 for Ge 4s and Ge 4p. A shell may have gaps between its marks, so its centre is a mean and needn't be a level. Weight in a distant band can pull a mark far out, and the centre too.", "Densities of states are of both spins, and are converged to about 5%, except beside narrow peaks and in dips. Those at the Fermi level are averaged over about 0.1 eV, so beside a steep edge they take in its tail.", "The rest of the states lies in shells that aren't named, such as most elements' outer s, or in no orbital, as between the atoms. Most metals' empty p shells aren't projected on, so their neighbours' counts and shares take in part of that weight.", "These states are calculated without spin–orbit coupling, which would split Pt 5d."], "values": {"filled_shells": {"Pd 4d": {"electrons_per_atom": 9.2, "centre_eV": -4.03, "lower_mark_eV": -6.0, "upper_mark_eV": -2.4}, "Pt 5d": {"electrons_per_atom": 8.9, "centre_eV": -4.3, "lower_mark_eV": -6.6, "upper_mark_eV": -2.4}, "Ge 4s": {"electrons_per_atom": 1.5, "centre_eV": -8.84, "lower_mark_eV": -11.4, "upper_mark_eV": -2.6}, "Ge 4p": {"electrons_per_atom": 2.6, "centre_eV": -3.96, "lower_mark_eV": -8.1, "upper_mark_eV": -0.9}}, "states_at_the_fermi_level_per_eV_per_atom": 0.3, "mean_states_per_eV_per_atom_in_ranges_from_the_fermi_level": {"−1.5 to 0 eV": 0.33, "−0.3 to 0 eV": 0.25, "0 to 0.3 eV": 0.36, "0 to 1.5 eV": 0.35}, "shares_at_the_fermi_level_percent": {"Ge 4p": 54, "Pt 5d": 19, "Ge 4s": 11, "Pd 4d": 9, "the rest": 7}, "states_at_the_fermi_level_per_eV_per_atom_of_its_element": {"Pd 4d": 0.19, "Pt 5d": 0.2, "Ge 4s": 0.061, "Ge 4p": 0.29}}, "structure": {"cell": {"a": 12.155, "b": 3.589, "c": 6.197, "beta": 116.35}, "sites": [["Pd", "2a", 0, 0, 0], ["Pt", "4i", 0.2588, 0, 0.3064], ["Ge", "4i", 0.0911, 0, 0.4562], ["Ge", "4i", 0.3554, 0, 0.0237]], "relaxed_in": "r²SCAN", "starting_structure": "a calculated one from the Alexandria database"}, "ground_state": {"method": "r²SCAN", "program": "our DFT code", "energy_above_hull_meV_per_atom": 43, "magnetic_order": "none"}, "notes_on_the_results": {"notes": ["Within 1.5 eV of the Fermi level the density of states, per eV and atom and averaged over about 0.1 eV, is highest (0.52) at −1.45 eV. Within 1.5 eV of the Fermi level it is lowest (0.25) at −0.15 eV."]}, "run_times": {"this_property": ["Our DFT code, r²SCAN single point with density of states (7 atoms, 700 k-points, 4,332-point k-mesh for the density of states): 44 s on 16 vCPUs (AMD EPYC)."]}}